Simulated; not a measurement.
{"formula": "LuCdSn", "space_group": "I4/mmm", "property": "optical response and colour of a metal", "method": {"name": "r²SCAN", "program": "dft", "known_error": "In our tests on 21 metals, its reflectance near 633 nm missed the measured one by 4 percentage points in the median, but by 19 to 28 in copper, TiN and AuAl₂, and in an earlier test by 38 in VN."}, "notes": ["The spectrum is that of independent particles, without local fields or spin–orbit coupling. The free electrons' damping isn't calculated, but taken as 0.1 eV. The transitions between bands are smeared by 0.1 eV, and their lifetimes, which would smooth peaks and dips, are left out.", "A reflectance is a flat surface's at normal incidence, and the colour is that of its mirror reflection in daylight. They and ε are means over polarisations. The film is free-standing and has that mean ε, and the sunlight is AM1.5G. The sphere is far smaller than the wavelength, and a value for a range is a mean over photon energy. The dip is the lowest clear local minimum from 390 to 750 nm, and its place is only rough.", "The lowest plasmon is taken as the first energy at which ε₁ rises through zero with an ε₂ under 2, or under 5 if that zero is sharp. The strongest peak of energy loss can lie far higher. Over 8 eV ε₁ often grazes zero, so the plasmon can be many eV wide, and another zero could have counted. Its energy hasn't been tested against measurement."], "structure": {"cell": {"a": 4.312, "c": 15.634}, "sites": [["Lu", "4e", 0, 0, 0.1631], ["Cd", "4c", 0, 0.5, 0], ["Sn", "4e", 0, 0, 0.3564]], "relaxed_in": "r²SCAN", "starting_structure": "a calculated one, made by putting other elements into a structure from the Materials Project or the Crystallography Open Database and relaxing it with the learned potential PET-OMat"}, "values": {"unscreened_plasma_energy_of_free_electrons_eV": 4.05, "least_unscreened_plasma_energy_over_polarisations_eV": 2.85, "polarisation_of_plasmon_and_onset": "across c", "lowest_plasmon_eV": 12.96, "interband_onset_eV": null, "reflectance_percent": {"450 nm": 53, "550 nm": 53, "633 nm": 49, "650 nm": 48}, "permittivity_at_633_nm": {"ε1": 8.4, "ε2": 20}, "dip_in_reflectance": {"wavelength_nm": 670, "reflectance_percent": 47}, "interband_ε2": {"0.5 eV": 28, "0.75 eV": 28, "1 eV": 29, "1.25 eV": 29, "1.5 eV": 20, "2 eV": 21, "3 eV": 18, "5 eV": 7.2}, "colour_CIELAB": {"L*": 78, "a*": -3, "b*": -1, "C*": 3}, "sunlight_absorbed_by_an_opaque_piece_percent": 45, "daylight_through_a_10_nm_film_percent": 20, "width_of_hyperbolic_range_eV": 0.0, "absorption_of_a_small_sphere_in_water_um2_per_um3": {"400 to 700 nm": 12, "700 to 1350 nm": 6.0}, "mean_interband_ε2_from_800_to_2500_nm": 27}, "ground_state": {"method": "r²SCAN", "program": "dft", "energy_above_hull_meV_per_atom": 1, "magnetic_order": "none"}, "notes_on_the_results": {"notes": ["The free electrons' plasma energy is 4.05 eV (4.5 across c and 2.9 along c). The plasmon is given for light polarised across c, where the crystal conducts best. That polarisation's ε₁ first rises through zero at 1.51 eV, but with an ε₂ of 17 that is too damped to count as a plasmon. The lowest zero that is sharp, or has little loss, is the plasmon at 12.96 eV.", "Up to 8 eV, the mean ε₂ of the transitions between bands has a local peak of 22 at 2.2 eV. For light polarised across c, the ε₂ of the transitions between bands is already over 1 at 0.3 eV, the lowest energy that is looked at, so no onset is given. A clear window, in which it stays under 1 just above the plasmon, is looked for only where the plasmon lies under 5 eV.", "The absorption of a small sphere of it in water has no strong, clear peak between 0.5 and 5 eV, but rises to 71 μm² per μm³ by 5 eV. The sphere's plasmon needs ε₁ near −3.5 and a small ε₂.", "From 0.42 eV to 1.45 eV, ε₁ is negative for one polarisation and positive for another, and that is the widest of several such stretches. But to count as hyperbolic it has to be larger in size than ε₂ in both, and no such range is 0.05 eV wide. Within that stretch it comes nearest at 0.62 eV, where ε is −28 + 38i across c and 20 + 29i along c."]}, "run_times": {"this_property": ["r²SCAN single point with independent-particle optics (6 atoms, 400 k-points, 200-point k-mesh for the optics, 112 bands, k·p interpolation between the k-points): 40 s on 4 vCPUs (Intel Xeon)."]}}